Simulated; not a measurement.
{"material": "amorphous Ga₀.₆Hf₀.₄O₁.₇ on GaN", "family": "amorphous insulators on GaN and silicon carbide", "design": {"channel": "GaN", "host": "Ga", "guest": "Hf", "share": 0.4, "nitrogen": 0}, "what": "one periodic stack of amorphous Ga₀.₆Hf₀.₄O₁.₇ and GaN(0001), with two interfaces", "formula": "Ga146Hf17H18N120O82", "method": "Quenched from the melt with the learned potential PET-MAD, and partly relaxed in r²SCAN with the channel's inner planes held. The barriers use this stack's line-up, HSE06 edges for the channel, and dielectric-dependent PBE0 edges for the vibrating glass. The channel is two mirrored halves, whose backs are capped with hydrogen and face each other across a gap.", "check_against_measurements": {"summary": "Barriers for holes were compared with 18 photoemission values from three groups, mostly of simple oxides on GaN. A change of insulator within one group's values was 0.63 eV off, against 1.03 eV for predicting no change, but among the metal oxides alone it was hardly better than predicting no change. Barriers for electrons failed the same check (1.6 eV off, no better than no change), and oxynitrides, the interface's own dipole and the other properties are unchecked.", "properties": {"barrier for holes": {"bar": "missed, with an error in a change of 0.63 eV, where 0.5 was allowed and predicting no change gives 1.03", "least_change_taken_as_resolved": "0.65 eV"}}, "failed": {"barrier for electrons": "an error in a change of 1.63 eV, against a bar of 0.50 and 1.60 for predicting no change"}}, "known_limit": "Against 12 measured cases on GaN and SiC, ten of this method's conduction edges were within about 0.8 eV, as often high as low. MgO's was about 3 eV too low, and that of an oxide of Al and Ti 1.5 eV too high. So a change in the barrier for electrons between insulators was no better than predicting none.", "caveats": ["By our own rule, a cell is partly crystallised if its cations' strongest Bragg peak is over half a perfect crystal's. Glassy ones have 0.15 to 0.4 of it, and some lie between.", "The hybrid's gaps of these glasses can miss those of real films by about 2 eV either way. Silica's is 9.9 eV against a measured 8.9 (Afanas'ev and Stesmans, 2000), and MgO's barriers on GaN are 2.3 eV for holes and 0.1 for electrons, against a measured 1.2 and 2.8 (Supardan and colleagues, 2019)."], "against_photoemission": "This very pair wasn't compared. In the check's Ga₂O₃ on GaN, the insulator's conduction edge over the channel's valence edge is 0.38 eV below one group's measured value, and the barrier for holes is within 0.1 eV of one group's measured value. This design may miss by another amount.", "quench_ps": 13.8, "partly_crystallised": false, "strongest_bragg_peak_of_the_cations": 0.224, "barriers_ev": {"electrons": 1.006, "holes": 1.169}, "r2scan_gap_at_one_k_point_ev": 2.198, "largest_force_left_ev_angstrom": 0.163, "structure_from_learned_potential": {"lattice_angstrom": [[9.567, 5.524, 0.0], [-9.567, 5.524, 0.0], [0.0, 0.0, 46.66]], "sites_fractional": [["Ga", 0.0002, 0.4985, 0.6023], ["Ga", 0.1638, 0.8332, 0.6015], ["Ga", 0.9954, 0.9994, 0.602], ["Ga", 0.1644, 0.3312, 0.5993], ["Ga", 0.3307, 0.6667, 0.599], ["Ga", 0.3301, 0.1638, 0.599], ["Ga", 0.4949, 0.4945, 0.6006], ["Ga", 0.6633, 0.8328, 0.6006], ["Ga", 0.4986, 0.0044, 0.6043], ["Ga", 0.666, 0.3327, 0.6], ["Ga", 0.8329, 0.6631, 0.6029], ["Ga", 0.8334, 0.1677, 0.6022], ["N", 0.1632, 0.666, 0.5876], ["N", 0.3305, 0.9963, 0.5874], ["N", 0.1614, 0.1618, 0.5867], ["N", 0.3317, 0.4998, 0.5864], ["N", 0.4982, 0.8367, 0.5879], ["N", 0.4993, 0.3327, 0.5865], ["N", 0.6654, 0.6643, 0.5888], ["N", 0.8299, 0.9989, 0.5877], ["N", 0.6671, 0.1661, 0.5878], ["N", 0.8347, 0.4996, 0.5877], ["N", 0.9963, 0.8325, 0.5881], ["N", 0.9981, 0.3334, 0.5873], ["Ga", 0.1656, 0.6664, 0.5457], ["Ga", 0.3335, 0.9989, 0.5459], ["Ga", 0.1655, 0.1654, 0.5453], ["Ga", 0.3333, 0.5, 0.5451], ["Ga", 0.5001, 0.8349, 0.546], ["Ga", 0.5003, 0.3336, 0.5451], ["Ga", 0.667, 0.6663, 0.5462], ["Ga", 0.8333, 0.0003, 0.5459], ["Ga", 0.6667, 0.1659, 0.5461], ["Ga", 0.834, 0.5003, 0.546], ["Ga", 0.9995, 0.8333, 0.5462], ["Ga", 0.9991, 0.3334, 0.5457], ["N", 0.0, 0.5, 0.5319], ["N", 0.1667, 0.8333, 0.5319], ["N", 0.0, 0.0, 0.5319], ["N", 0.1667, 0.3333, 0.5319], ["N", 0.3333, 0.6667, 0.5319], ["N", 0.3333, 0.1667, 0.5319], ["N", 0.5, 0.5, 0.5319], ["N", 0.6667, 0.8333, 0.5319], ["N", 0.5, 0.0, 0.5319], ["N", 0.6667, 0.3333, 0.5319], ["N", 0.8333, 0.6667, 0.5319], ["N", 0.8333, 0.1667, 0.5319], ["Ga", 0.0, 0.5, 0.49], ["Ga", 0.1667, 0.8333, 0.49], ["Ga", 0.0, 0.0, 0.49], ["Ga", 0.1667, 0.3333, 0.49], ["Ga", 0.3333, 0.6667, 0.49], ["Ga", 0.3333, 0.1667, 0.49], ["Ga", 0.5, 0.5, 0.49], ["Ga", 0.6667, 0.8333, 0.49], ["Ga", 0.5, 0.0, 0.49], ["Ga", 0.6667, 0.3333, 0.49], ["Ga", 0.8333, 0.6667, 0.49], ["Ga", 0.8333, 0.1667, 0.49], ["N", 0.1667, 0.6667, 0.4763], ["N", 0.3333, 1.0, 0.4763], ["N", 0.1667, 0.1667, 0.4763], ["N", 0.3333, 0.5, 0.4763], ["N", 0.5, 0.8333, 0.4763], ["N", 0.5, 0.3333, 0.4763], ["N", 0.6667, 0.6667, 0.4763], ["N", 0.8333, 1.0, 0.4763], ["N", 0.6667, 0.1667, 0.4763], ["N", 0.8333, 0.5, 0.4763], ["N", 0.0, 0.8333, 0.4763], ["N", 1.0, 0.3333, 0.4763], ["Ga", 0.1667, 0.6667, 0.4343], ["Ga", 0.3333, 1.0, 0.4343], ["Ga", 0.1667, 0.1667, 0.4343], ["Ga", 0.3333, 0.5, 0.4343], ["Ga", 0.5, 0.8333, 0.4343], ["Ga", 0.5, 0.3333, 0.4343], ["Ga", 0.6667, 0.6667, 0.4343], ["Ga", 0.8333, 1.0, 0.4343], ["Ga", 0.6667, 0.1667, 0.4343], ["Ga", 0.8333, 0.5, 0.4343], ["Ga", 0.0, 0.8333, 0.4343], ["Ga", 1.0, 0.3333, 0.4343], ["N", 0.0, 0.5, 0.4206], ["N", 0.1667, 0.8333, 0.4206], ["N", 0.0, 0.0, 0.4206], ["N", 0.1667, 0.3333, 0.4206], ["N", 0.3333, 0.6667, 0.4206], ["N", 0.3333, 0.1667, 0.4206], ["N", 0.5, 0.5, 0.4206], ["N", 0.6667, 0.8333, 0.4206], ["N", 0.5, 0.0, 0.4206], ["N", 0.6667, 0.3333, 0.4206], ["N", 0.8333, 0.6667, 0.4206], ["N", 0.8333, 0.1667, 0.4206], ["Ga", 0.0, 0.5, 0.3787], ["Ga", 0.1667, 0.8333, 0.3787], ["Ga", 0.0, 0.0, 0.3787], ["Ga", 0.1667, 0.3333, 0.3787], ["Ga", 0.3333, 0.6667, 0.3787], ["Ga", 0.3333, 0.1667, 0.3787], ["Ga", 0.5, 0.5, 0.3787], ["Ga", 0.6667, 0.8333, 0.3787], ["Ga", 0.5, 0.0, 0.3787], ["Ga", 0.6667, 0.3333, 0.3787], ["Ga", 0.8333, 0.6667, 0.3787], ["Ga", 0.8333, 0.1667, 0.3787], ["N", 0.1667, 0.6667, 0.365], ["N", 0.3333, 1.0, 0.365], ["N", 0.1667, 0.1667, 0.365], ["N", 0.3333, 0.5, 0.365], ["N", 0.5, 0.8333, 0.365], ["N", 0.5, 0.3333, 0.365], ["N", 0.6667, 0.6667, 0.365], ["N", 0.8333, 1.0, 0.365], ["N", 0.6667, 0.1667, 0.365], ["N", 0.8333, 0.5, 0.365], ["N", 0.0, 0.8333, 0.365], ["N", 1.0, 0.3333, 0.365], ["H", 0.3333, 1.0, 0.3431], ["H", 0.1667, 0.1667, 0.3431], ["H", 0.3333, 0.5, 0.3431], ["H", 0.5, 0.8333, 0.3431], ["H", 0.6667, 0.6667, 0.3431], ["H", 0.6667, 0.1667, 0.3431], ["H", 0.8333, 0.5, 0.3431], ["H", 0.0, 0.8333, 0.3431], ["H", 1.0, 0.3333, 0.3431], ["Ga", 0.9983, 0.5, 0.0002], ["Ga", 0.1668, 0.8267, 0.0017], ["Ga", 0.9971, 0.9931, 0.9992], ["Ga", 0.1705, 0.3388, 0.004], ["Ga", 0.3187, 0.6518, 0.9972], ["Ga", 0.3325, 0.1605, 0.0027], ["Ga", 0.4966, 0.4921, 0.9983], ["Ga", 0.6629, 0.8276, 0.9972], ["Ga", 0.5001, 0.9951, 0.0014], ["Ga", 0.6633, 0.3286, 0.0013], ["Ga", 0.8314, 0.6644, 0.0005], ["Ga", 0.8363, 0.1625, 0.9978], ["N", 0.1629, 0.6602, 0.0149], ["N", 0.3346, 0.9955, 0.0154], ["N", 0.1625, 0.1645, 0.0126], ["N", 0.3364, 0.4988, 0.0146], ["N", 0.492, 0.8194, 0.0119], ["N", 0.4977, 0.3283, 0.0148], ["N", 0.6622, 0.6621, 0.0124], ["N", 0.8305, 0.9934, 0.0128], ["N", 0.6722, 0.1663, 0.0137], ["N", 0.83, 0.4973, 0.014], ["N", 0.9984, 0.8299, 0.0142], ["N", 0.9992, 0.3314, 0.0128], ["Ga", 0.1669, 0.6658, 0.0559], ["Ga", 0.3339, 0.9991, 0.0564], ["Ga", 0.1656, 0.1656, 0.0559], ["Ga", 0.3352, 0.5015, 0.056], ["Ga", 0.4987, 0.8301, 0.0545], ["Ga", 0.5003, 0.3337, 0.056], ["Ga", 0.6658, 0.6664, 0.0547], ["Ga", 0.8324, 0.9987, 0.0548], ["Ga", 0.668, 0.167, 0.0554], ["Ga", 0.833, 0.5, 0.0557], ["Ga", 0.9997, 0.8327, 0.0557], ["Ga", 0.9986, 0.3329, 0.0556], ["N", 0.0, 0.5, 0.0694], ["N", 0.1667, 0.8333, 0.0694], ["N", 0.0, 0.0, 0.0694], ["N", 0.1667, 0.3333, 0.0694], ["N", 0.3333, 0.6667, 0.0694], ["N", 0.3333, 0.1667, 0.0694], ["N", 0.5, 0.5, 0.0694], ["N", 0.6667, 0.8333, 0.0694], ["N", 0.5, 0.0, 0.0694], ["N", 0.6667, 0.3333, 0.0694], ["N", 0.8333, 0.6667, 0.0694], ["N", 0.8333, 0.1667, 0.0694], ["Ga", 0.0, 0.5, 0.1113], ["Ga", 0.1667, 0.8333, 0.1113], ["Ga", 0.0, 0.0, 0.1113], ["Ga", 0.1667, 0.3333, 0.1113], ["Ga", 0.3333, 0.6667, 0.1113], ["Ga", 0.3333, 0.1667, 0.1113], ["Ga", 0.5, 0.5, 0.1113], ["Ga", 0.6667, 0.8333, 0.1113], ["Ga", 0.5, 0.0, 0.1113], ["Ga", 0.6667, 0.3333, 0.1113], ["Ga", 0.8333, 0.6667, 0.1113], ["Ga", 0.8333, 0.1667, 0.1113], ["N", 0.1667, 0.6667, 0.125], ["N", 0.3333, 1.0, 0.125], ["N", 0.1667, 0.1667, 0.125], ["N", 0.3333, 0.5, 0.125], ["N", 0.5, 0.8333, 0.125], ["N", 0.5, 0.3333, 0.125], ["N", 0.6667, 0.6667, 0.125], ["N", 0.8333, 1.0, 0.125], ["N", 0.6667, 0.1667, 0.125], ["N", 0.8333, 0.5, 0.125], ["N", 0.0, 0.8333, 0.125], ["N", 1.0, 0.3333, 0.125], ["Ga", 0.1667, 0.6667, 0.167], ["Ga", 0.3333, 1.0, 0.167], ["Ga", 0.1667, 0.1667, 0.167], ["Ga", 0.3333, 0.5, 0.167], ["Ga", 0.5, 0.8333, 0.167], ["Ga", 0.5, 0.3333, 0.167], ["Ga", 0.6667, 0.6667, 0.167], ["Ga", 0.8333, 1.0, 0.167], ["Ga", 0.6667, 0.1667, 0.167], ["Ga", 0.8333, 0.5, 0.167], ["Ga", 0.0, 0.8333, 0.167], ["Ga", 1.0, 0.3333, 0.167], ["N", 0.0, 0.5, 0.1807], ["N", 0.1667, 0.8333, 0.1807], ["N", 0.0, 0.0, 0.1807], ["N", 0.1667, 0.3333, 0.1807], ["N", 0.3333, 0.6667, 0.1807], ["N", 0.3333, 0.1667, 0.1807], ["N", 0.5, 0.5, 0.1807], ["N", 0.6667, 0.8333, 0.1807], ["N", 0.5, 0.0, 0.1807], ["N", 0.6667, 0.3333, 0.1807], ["N", 0.8333, 0.6667, 0.1807], ["N", 0.8333, 0.1667, 0.1807], ["Ga", 0.0, 0.5, 0.2226], ["Ga", 0.1667, 0.8333, 0.2226], ["Ga", 0.0, 0.0, 0.2226], ["Ga", 0.1667, 0.3333, 0.2226], ["Ga", 0.3333, 0.6667, 0.2226], ["Ga", 0.3333, 0.1667, 0.2226], ["Ga", 0.5, 0.5, 0.2226], ["Ga", 0.6667, 0.8333, 0.2226], ["Ga", 0.5, 0.0, 0.2226], ["Ga", 0.6667, 0.3333, 0.2226], ["Ga", 0.8333, 0.6667, 0.2226], ["Ga", 0.8333, 0.1667, 0.2226], ["N", 0.1667, 0.6667, 0.2364], ["N", 0.3333, 1.0, 0.2364], ["N", 0.1667, 0.1667, 0.2364], ["N", 0.3333, 0.5, 0.2364], ["N", 0.5, 0.8333, 0.2364], ["N", 0.5, 0.3333, 0.2364], ["N", 0.6667, 0.6667, 0.2364], ["N", 0.8333, 1.0, 0.2364], ["N", 0.6667, 0.1667, 0.2364], ["N", 0.8333, 0.5, 0.2364], ["N", 0.0, 0.8333, 0.2364], ["N", 1.0, 0.3333, 0.2364], ["H", 0.3333, 1.0, 0.2582], ["H", 0.1667, 0.1667, 0.2582], ["H", 0.3333, 0.5, 0.2582], ["H", 0.5, 0.8333, 0.2582], ["H", 0.6667, 0.6667, 0.2582], ["H", 0.6667, 0.1667, 0.2582], ["H", 0.8333, 0.5, 0.2582], ["H", 0.0, 0.8333, 0.2582], ["H", 1.0, 0.3333, 0.2582], ["Ga", 0.5425, 0.1492, 0.8373], ["Ga", 0.6985, 0.7129, 0.8341], ["O", 0.9262, 0.1523, 0.6932], ["O", 0.4679, 0.787, 0.805], ["O", 0.1652, 0.5943, 0.8038], ["O", 0.2266, 0.3313, 0.6885], ["O", 0.0243, 0.3627, 0.9162], ["O", 0.9725, 0.7744, 0.7482], ["O", 0.6963, 0.8426, 0.9565], ["O", 0.4968, 0.6444, 0.6918], ["Ga", 0.8967, 0.942, 0.8816], ["Ga", 0.5437, 0.1382, 0.8976], ["O", 0.1606, 0.4168, 0.8393], ["O", 0.8702, 0.1464, 0.9592], ["O", 0.2206, 0.9687, 0.9095], ["O", 0.9971, 0.6555, 0.689], ["O", 0.7659, 0.8882, 0.852], ["O", 0.4585, 0.4521, 0.9606], ["O", 0.6683, 0.3415, 0.6396], ["Hf", 0.9541, 0.6651, 0.8809], ["O", 0.1662, 0.3171, 0.638], ["Ga", 0.0034, 0.1896, 0.9291], ["O", 0.9634, 0.4985, 0.9613], ["O", 0.7708, 0.2037, 0.7454], ["O", 0.7813, 0.4886, 0.7335], ["O", 0.9636, 0.9715, 0.6419], ["Hf", 0.4734, 0.8917, 0.7195], ["O", 0.3986, 0.9989, 0.7386], ["O", 0.1212, 0.8021, 0.8619], ["Hf", 0.5449, 0.7226, 0.7694], ["Ga", 0.4714, 0.3087, 0.9465], ["O", 0.1449, 0.8161, 0.6414], ["O", 0.0097, 0.4948, 0.6428], ["O", 0.3703, 0.5457, 0.7851], ["O", 0.4934, 0.9501, 0.9069], ["O", 0.013, 0.9661, 0.9591], ["Ga", 0.3248, 0.3114, 0.6586], ["O", 0.5041, 0.5704, 0.837], ["O", 0.3315, 0.6681, 0.6393], ["O", 0.8467, 0.3606, 0.8082], ["Hf", 0.2588, 0.1462, 0.889], ["O", 0.3983, 0.0596, 0.866], ["O", 0.6821, 0.5241, 0.6887], ["O", 0.6438, 0.8238, 0.641], ["O", 0.6551, 0.991, 0.6964], ["Hf", 0.8597, 0.3226, 0.8878], ["O", 0.8218, 0.6614, 0.9597], ["O", 0.3662, 0.2969, 0.7934], ["Ga", 0.3213, 0.4926, 0.7103], ["O", 0.5921, 0.9206, 0.7597], ["O", 0.9323, 0.4903, 0.8556], ["O", 0.4659, 0.4913, 0.6403], ["Ga", 0.3187, 0.3745, 0.7641], ["O", 0.2346, 0.5516, 0.964], ["O", 0.979, 0.1378, 0.8143], ["Hf", 0.1979, 0.582, 0.7608], ["O", 0.9135, 0.2023, 0.8641], ["Hf", 0.1899, 0.6836, 0.6663], ["Ga", 0.4009, 0.1577, 0.7739], ["Ga", 0.5391, 0.9705, 0.7927], ["O", 0.8385, 0.4901, 0.9073], ["O", 0.4301, 0.2636, 0.685], ["Ga", 0.8168, 0.0716, 0.8337], ["O", 0.1294, 0.9465, 0.6961], ["O", 0.343, 0.1783, 0.6376], ["O", 0.854, 0.6498, 0.6423], ["Ga", 0.8095, 0.4963, 0.9455], ["O", 0.6401, 0.2454, 0.6932], ["O", 0.1846, 0.5308, 0.691], ["Hf", 0.1843, 0.9255, 0.7341], ["Hf", 0.8178, 0.4712, 0.6674], ["O", 0.678, 0.695, 0.7421], ["O", 0.2951, 0.2761, 0.8534], ["O", 0.4432, 0.0637, 0.8018], ["O", 0.3325, 0.1416, 0.9634], ["O", 0.8598, 0.1639, 0.6412], ["Ga", 0.775, 0.4749, 0.8266], ["Ga", 0.1139, 0.5418, 0.936], ["O", 0.5839, 0.3388, 0.83], ["Hf", 0.7853, 0.3628, 0.7653], ["Ga", 0.5054, 0.1839, 0.6589], ["Ga", 0.6758, 0.677, 0.7024], ["O", 0.1934, 0.4086, 0.7444], ["O", 0.3354, 0.829, 0.689], ["Ga", 0.441, 0.3796, 0.8286], ["O", 0.4384, 0.4326, 0.7326], ["O", 0.7857, 0.5423, 0.7896], ["Ga", 0.8457, 0.8258, 0.9413], ["O", 0.6506, 0.349, 0.9613], ["O", 0.1291, 0.6679, 0.9074], ["Hf", 0.2889, 0.8402, 0.8851], ["O", 0.3954, 0.6898, 0.7382], ["O", 0.7204, 0.1957, 0.9182], ["O", 0.5679, 0.2832, 0.7573], ["O", 0.5044, 0.0348, 0.6425], ["Ga", 0.0985, 0.2221, 0.8443], ["O", 0.6714, 0.2291, 0.8676], ["O", 0.6553, 0.0659, 0.823], ["O", 0.9, 0.3704, 0.6896], ["Hf", 0.6697, 0.0057, 0.9347], ["Ga", 0.8078, 0.6909, 0.7682], ["Hf", 0.8017, 0.9925, 0.6667], ["Ga", 0.4856, 0.6601, 0.6529], ["Hf", 0.0496, 0.3324, 0.6708], ["O", 0.9918, 0.4886, 0.7542], ["Ga", 0.1868, 0.9747, 0.9475], ["O", 0.2318, 0.0921, 0.757], ["O", 0.0691, 0.0617, 0.8675], ["O", 0.1694, 0.1991, 0.9194], ["Hf", 0.995, 0.8348, 0.6658], ["Hf", 0.339, 0.6157, 0.8287], ["O", 0.5569, 0.0048, 0.965], ["Ga", 0.7747, 0.1926, 0.7067], ["O", 0.3415, 0.7256, 0.861], ["O", 0.8229, 0.8321, 0.6869], ["O", 0.1834, 0.8258, 0.9635], ["O", 0.8551, 0.0153, 0.9132], ["Ga", 0.021, 0.4463, 0.8246], ["O", 0.7164, 0.7515, 0.7953], ["O", 0.7972, 0.6305, 0.8491], ["O", 0.1777, 0.7339, 0.7403], ["Ga", 0.9769, 0.6194, 0.7293], ["O", 0.8857, 0.7903, 0.9031], ["O", 0.4615, 0.2456, 0.9096], ["Hf", 0.5695, 0.3592, 0.7166]]}, "structure_after_r2scan": {"lattice_angstrom": [[9.567, 5.524, 0.0], [-9.567, 5.524, 0.0], [0.0, 0.0, 46.66]], "sites_fractional": [["Ga", 0.0017, 0.5, 0.6021], ["Ga", 0.1651, 0.8345, 0.6018], ["Ga", 0.9968, 0.0006, 0.602], ["Ga", 0.1649, 0.3327, 0.5991], ["Ga", 0.3315, 0.6681, 0.5994], ["Ga", 0.3303, 0.1641, 0.5995], ["Ga", 0.4956, 0.496, 0.6006], ["Ga", 0.664, 0.8337, 0.6008], ["Ga", 0.4995, 0.005, 0.6039], ["Ga", 0.6657, 0.3322, 0.6012], ["Ga", 0.8348, 0.6666, 0.6019], ["Ga", 0.8343, 0.1677, 0.6021], ["N", 0.1646, 0.6677, 0.5877], ["N", 0.3314, 0.9974, 0.5875], ["N", 0.1625, 0.1635, 0.5869], ["N", 0.3324, 0.5017, 0.5864], ["N", 0.4991, 0.8373, 0.588], ["N", 0.5003, 0.3334, 0.587], ["N", 0.6659, 0.6655, 0.5887], ["N", 0.8308, 0.9989, 0.5877], ["N", 0.6682, 0.1675, 0.588], ["N", 0.8342, 0.4997, 0.5881], ["N", 0.999, 0.8348, 0.588], ["N", 0.9982, 0.3342, 0.5872], ["Ga", 0.1659, 0.6668, 0.5458], ["Ga", 0.3335, 0.9991, 0.5459], ["Ga", 0.1657, 0.1656, 0.5454], ["Ga", 0.3334, 0.5003, 0.5451], ["Ga", 0.5002, 0.835, 0.546], ["Ga", 0.5006, 0.3336, 0.5455], ["Ga", 0.6669, 0.6666, 0.5462], ["Ga", 0.8333, 0.0002, 0.5459], ["Ga", 0.6668, 0.1664, 0.5463], ["Ga", 0.8336, 0.4998, 0.5461], ["Ga", 0.0002, 0.8339, 0.5461], ["Ga", 0.9991, 0.3335, 0.5457], ["N", 0.0, 0.5, 0.5319], ["N", 0.1667, 0.8333, 0.5319], ["N", 0.0, 0.0, 0.5319], ["N", 0.1667, 0.3333, 0.5319], ["N", 0.3333, 0.6667, 0.5319], ["N", 0.3333, 0.1667, 0.5319], ["N", 0.5, 0.5, 0.5319], ["N", 0.6667, 0.8333, 0.5319], ["N", 0.5, 0.0, 0.5319], ["N", 0.6667, 0.3333, 0.5319], ["N", 0.8333, 0.6667, 0.5319], ["N", 0.8333, 0.1667, 0.5319], ["Ga", 0.0, 0.5, 0.49], ["Ga", 0.1667, 0.8333, 0.49], ["Ga", 0.0, 0.0, 0.49], ["Ga", 0.1667, 0.3333, 0.49], ["Ga", 0.3333, 0.6667, 0.49], ["Ga", 0.3333, 0.1667, 0.49], ["Ga", 0.5, 0.5, 0.49], ["Ga", 0.6667, 0.8333, 0.49], ["Ga", 0.5, 0.0, 0.49], ["Ga", 0.6667, 0.3333, 0.49], ["Ga", 0.8333, 0.6667, 0.49], ["Ga", 0.8333, 0.1667, 0.49], ["N", 0.1667, 0.6667, 0.4763], ["N", 0.3333, 1.0, 0.4763], ["N", 0.1667, 0.1667, 0.4763], ["N", 0.3333, 0.5, 0.4763], ["N", 0.5, 0.8333, 0.4763], ["N", 0.5, 0.3333, 0.4763], ["N", 0.6667, 0.6667, 0.4763], ["N", 0.8333, 1.0, 0.4763], ["N", 0.6667, 0.1667, 0.4763], ["N", 0.8333, 0.5, 0.4763], ["N", 0.0, 0.8333, 0.4763], ["N", 1.0, 0.3333, 0.4763], ["Ga", 0.1667, 0.6667, 0.4343], ["Ga", 0.3333, 1.0, 0.4343], ["Ga", 0.1667, 0.1667, 0.4343], ["Ga", 0.3333, 0.5, 0.4343], ["Ga", 0.5, 0.8333, 0.4343], ["Ga", 0.5, 0.3333, 0.4343], ["Ga", 0.6667, 0.6667, 0.4343], ["Ga", 0.8333, 1.0, 0.4343], ["Ga", 0.6667, 0.1667, 0.4343], ["Ga", 0.8333, 0.5, 0.4343], ["Ga", 0.0, 0.8333, 0.4343], ["Ga", 1.0, 0.3333, 0.4343], ["N", 0.0, 0.5, 0.4206], ["N", 0.1667, 0.8333, 0.4206], ["N", 0.0, 0.0, 0.4206], ["N", 0.1667, 0.3333, 0.4206], ["N", 0.3333, 0.6667, 0.4206], ["N", 0.3333, 0.1667, 0.4206], ["N", 0.5, 0.5, 0.4206], ["N", 0.6667, 0.8333, 0.4206], ["N", 0.5, 0.0, 0.4206], ["N", 0.6667, 0.3333, 0.4206], ["N", 0.8333, 0.6667, 0.4206], ["N", 0.8333, 0.1667, 0.4206], ["Ga", 0.0, 0.5, 0.3787], ["Ga", 0.1667, 0.8333, 0.3787], ["Ga", 0.0, 0.0, 0.3787], ["Ga", 0.1667, 0.3333, 0.3787], ["Ga", 0.3333, 0.6667, 0.3787], ["Ga", 0.3333, 0.1667, 0.3787], ["Ga", 0.5, 0.5, 0.3787], ["Ga", 0.6667, 0.8333, 0.3787], ["Ga", 0.5, 0.0, 0.3787], ["Ga", 0.6667, 0.3333, 0.3787], ["Ga", 0.8333, 0.6667, 0.3787], ["Ga", 0.8333, 0.1667, 0.3787], ["N", 0.1667, 0.6667, 0.365], ["N", 0.3333, 1.0, 0.365], ["N", 0.1667, 0.1667, 0.365], ["N", 0.3333, 0.5, 0.365], ["N", 0.5, 0.8333, 0.365], ["N", 0.5, 0.3333, 0.365], ["N", 0.6667, 0.6667, 0.365], ["N", 0.8333, 1.0, 0.365], ["N", 0.6667, 0.1667, 0.365], ["N", 0.8333, 0.5, 0.365], ["N", 0.0, 0.8333, 0.365], ["N", 1.0, 0.3333, 0.365], ["H", 0.3333, 1.0, 0.3431], ["H", 0.1667, 0.1667, 0.3431], ["H", 0.3333, 0.5, 0.3431], ["H", 0.5, 0.8333, 0.3431], ["H", 0.6667, 0.6667, 0.3431], ["H", 0.6667, 0.1667, 0.3431], ["H", 0.8333, 0.5, 0.3431], ["H", 0.0, 0.8333, 0.3431], ["H", 1.0, 0.3333, 0.3431], ["Ga", 0.0011, 0.5049, 0.0004], ["Ga", 0.1694, 0.8312, 0.0011], ["Ga", 0.0002, 0.9974, 0.9994], ["Ga", 0.1718, 0.3388, 0.0053], ["Ga", 0.3235, 0.6588, 0.9968], ["Ga", 0.3366, 0.1648, 0.0028], ["Ga", 0.4994, 0.4981, 0.9987], ["Ga", 0.667, 0.8337, 0.9966], ["Ga", 0.5046, 0.0001, 0.001], ["Ga", 0.667, 0.3337, 0.0012], ["Ga", 0.834, 0.6693, 0.0004], ["Ga", 0.8396, 0.1678, 0.998], ["N", 0.1664, 0.6652, 0.0147], ["N", 0.338, 0.9992, 0.0151], ["N", 0.1659, 0.1665, 0.0132], ["N", 0.3373, 0.5026, 0.0143], ["N", 0.4967, 0.8248, 0.0118], ["N", 0.5009, 0.3332, 0.0148], ["N", 0.6656, 0.6678, 0.0124], ["N", 0.834, 0.9985, 0.0127], ["N", 0.6756, 0.1715, 0.0138], ["N", 0.833, 0.5022, 0.014], ["N", 0.0012, 0.8338, 0.0142], ["N", 0.0025, 0.3366, 0.0131], ["Ga", 0.1674, 0.6667, 0.0557], ["Ga", 0.3342, 0.9992, 0.0562], ["Ga", 0.1659, 0.1654, 0.0561], ["Ga", 0.3357, 0.5025, 0.0559], ["Ga", 0.4994, 0.8309, 0.0543], ["Ga", 0.5007, 0.3342, 0.056], ["Ga", 0.6664, 0.6674, 0.0547], ["Ga", 0.8326, 0.9992, 0.0548], ["Ga", 0.6681, 0.1676, 0.0554], ["Ga", 0.8332, 0.5007, 0.0557], ["Ga", 0.0, 0.833, 0.0557], ["Ga", 0.9986, 0.3336, 0.0558], ["N", 0.0, 0.5, 0.0694], ["N", 0.1667, 0.8333, 0.0694], ["N", 0.0, 0.0, 0.0694], ["N", 0.1667, 0.3333, 0.0694], ["N", 0.3333, 0.6667, 0.0694], ["N", 0.3333, 0.1667, 0.0694], ["N", 0.5, 0.5, 0.0694], ["N", 0.6667, 0.8333, 0.0694], ["N", 0.5, 0.0, 0.0694], ["N", 0.6667, 0.3333, 0.0694], ["N", 0.8333, 0.6667, 0.0694], ["N", 0.8333, 0.1667, 0.0694], ["Ga", 0.0, 0.5, 0.1113], ["Ga", 0.1667, 0.8333, 0.1113], ["Ga", 0.0, 0.0, 0.1113], ["Ga", 0.1667, 0.3333, 0.1113], ["Ga", 0.3333, 0.6667, 0.1113], ["Ga", 0.3333, 0.1667, 0.1113], ["Ga", 0.5, 0.5, 0.1113], ["Ga", 0.6667, 0.8333, 0.1113], ["Ga", 0.5, 0.0, 0.1113], ["Ga", 0.6667, 0.3333, 0.1113], ["Ga", 0.8333, 0.6667, 0.1113], ["Ga", 0.8333, 0.1667, 0.1113], ["N", 0.1667, 0.6667, 0.125], ["N", 0.3333, 1.0, 0.125], ["N", 0.1667, 0.1667, 0.125], ["N", 0.3333, 0.5, 0.125], ["N", 0.5, 0.8333, 0.125], ["N", 0.5, 0.3333, 0.125], ["N", 0.6667, 0.6667, 0.125], ["N", 0.8333, 1.0, 0.125], ["N", 0.6667, 0.1667, 0.125], ["N", 0.8333, 0.5, 0.125], ["N", 0.0, 0.8333, 0.125], ["N", 1.0, 0.3333, 0.125], ["Ga", 0.1667, 0.6667, 0.167], ["Ga", 0.3333, 1.0, 0.167], ["Ga", 0.1667, 0.1667, 0.167], ["Ga", 0.3333, 0.5, 0.167], ["Ga", 0.5, 0.8333, 0.167], ["Ga", 0.5, 0.3333, 0.167], ["Ga", 0.6667, 0.6667, 0.167], ["Ga", 0.8333, 1.0, 0.167], ["Ga", 0.6667, 0.1667, 0.167], ["Ga", 0.8333, 0.5, 0.167], ["Ga", 0.0, 0.8333, 0.167], ["Ga", 1.0, 0.3333, 0.167], ["N", 0.0, 0.5, 0.1807], ["N", 0.1667, 0.8333, 0.1807], ["N", 0.0, 0.0, 0.1807], ["N", 0.1667, 0.3333, 0.1807], ["N", 0.3333, 0.6667, 0.1807], ["N", 0.3333, 0.1667, 0.1807], ["N", 0.5, 0.5, 0.1807], ["N", 0.6667, 0.8333, 0.1807], ["N", 0.5, 0.0, 0.1807], ["N", 0.6667, 0.3333, 0.1807], ["N", 0.8333, 0.6667, 0.1807], ["N", 0.8333, 0.1667, 0.1807], ["Ga", 0.0, 0.5, 0.2226], ["Ga", 0.1667, 0.8333, 0.2226], ["Ga", 0.0, 0.0, 0.2226], ["Ga", 0.1667, 0.3333, 0.2226], ["Ga", 0.3333, 0.6667, 0.2226], ["Ga", 0.3333, 0.1667, 0.2226], ["Ga", 0.5, 0.5, 0.2226], ["Ga", 0.6667, 0.8333, 0.2226], ["Ga", 0.5, 0.0, 0.2226], ["Ga", 0.6667, 0.3333, 0.2226], ["Ga", 0.8333, 0.6667, 0.2226], ["Ga", 0.8333, 0.1667, 0.2226], ["N", 0.1667, 0.6667, 0.2364], ["N", 0.3333, 1.0, 0.2364], ["N", 0.1667, 0.1667, 0.2364], ["N", 0.3333, 0.5, 0.2364], ["N", 0.5, 0.8333, 0.2364], ["N", 0.5, 0.3333, 0.2364], ["N", 0.6667, 0.6667, 0.2364], ["N", 0.8333, 1.0, 0.2364], ["N", 0.6667, 0.1667, 0.2364], ["N", 0.8333, 0.5, 0.2364], ["N", 0.0, 0.8333, 0.2364], ["N", 1.0, 0.3333, 0.2364], ["H", 0.3333, 1.0, 0.2582], ["H", 0.1667, 0.1667, 0.2582], ["H", 0.3333, 0.5, 0.2582], ["H", 0.5, 0.8333, 0.2582], ["H", 0.6667, 0.6667, 0.2582], ["H", 0.6667, 0.1667, 0.2582], ["H", 0.8333, 0.5, 0.2582], ["H", 0.0, 0.8333, 0.2582], ["H", 1.0, 0.3333, 0.2582], ["Ga", 0.5547, 0.1748, 0.8383], ["Ga", 0.7136, 0.7393, 0.834], ["O", 0.9319, 0.1584, 0.693], ["O", 0.4871, 0.8175, 0.8056], ["O", 0.1849, 0.6228, 0.8033], ["O", 0.2217, 0.3241, 0.6879], ["O", 0.0367, 0.3857, 0.9165], ["O", 0.9647, 0.7844, 0.7479], ["O", 0.7061, 0.8564, 0.956], ["O", 0.4919, 0.6344, 0.6922], ["Ga", 0.9089, 0.9661, 0.8817], ["Ga", 0.5568, 0.1607, 0.8984], ["O", 0.1802, 0.4435, 0.8385], ["O", 0.8797, 0.164, 0.9596], ["O", 0.2287, 0.9886, 0.9095], ["O", 0.0012, 0.6629, 0.6889], ["O", 0.7805, 0.9145, 0.8518], ["O", 0.4685, 0.4667, 0.9607], ["O", 0.6695, 0.3392, 0.6414], ["Hf", 0.9691, 0.6892, 0.881], ["O", 0.1666, 0.3239, 0.6377], ["Ga", 0.0135, 0.2121, 0.9292], ["O", 0.9744, 0.5143, 0.9614], ["O", 0.7974, 0.2274, 0.7457], ["O", 0.7847, 0.4904, 0.7335], ["O", 0.9691, 0.9755, 0.642], ["Hf", 0.4845, 0.9402, 0.7199], ["O", 0.3852, 0.0152, 0.7435], ["O", 0.135, 0.8256, 0.8616], ["Hf", 0.5601, 0.7629, 0.7682], ["Ga", 0.4793, 0.3222, 0.947], ["O", 0.1492, 0.8202, 0.6419], ["O", 0.0131, 0.5004, 0.6425], ["O", 0.3944, 0.5801, 0.784], ["O", 0.5075, 0.9722, 0.9067], ["O", 0.0188, 0.9772, 0.9593], ["Ga", 0.3278, 0.3127, 0.6586], ["O", 0.5198, 0.5956, 0.8373], ["O", 0.335, 0.6751, 0.6398], ["O", 0.8672, 0.3905, 0.8092], ["Hf", 0.2696, 0.1686, 0.8896], ["O", 0.4099, 0.0826, 0.8669], ["O", 0.6875, 0.5217, 0.6891], ["O", 0.6458, 0.8252, 0.6413], ["O", 0.6662, 0.9871, 0.6976], ["Hf", 0.8729, 0.3461, 0.8881], ["O", 0.8278, 0.6715, 0.9598], ["O", 0.3826, 0.3232, 0.7942], ["Ga", 0.3192, 0.4829, 0.709], ["O", 0.6061, 0.9623, 0.7599], ["O", 0.9507, 0.5164, 0.8566], ["O", 0.4658, 0.4938, 0.6402], ["Ga", 0.3441, 0.4073, 0.7652], ["O", 0.2579, 0.5843, 0.9614], ["O", 0.9946, 0.1638, 0.8142], ["Hf", 0.2127, 0.6114, 0.7601], ["O", 0.9303, 0.2309, 0.8639], ["Hf", 0.2007, 0.6955, 0.668], ["Ga", 0.4009, 0.168, 0.7746], ["Ga", 0.5492, 0.9998, 0.7938], ["O", 0.8503, 0.5123, 0.9075], ["O", 0.4438, 0.2756, 0.6842], ["Ga", 0.8327, 0.1009, 0.8336], ["O", 0.1308, 0.9584, 0.6973], ["O", 0.3391, 0.1747, 0.6382], ["O", 0.8602, 0.6603, 0.6411], ["Ga", 0.818, 0.5075, 0.9456], ["O", 0.5937, 0.1797, 0.7013], ["O", 0.1824, 0.5304, 0.6903], ["Hf", 0.1725, 0.9415, 0.7371], ["Hf", 0.8286, 0.4894, 0.665], ["O", 0.6739, 0.7029, 0.7422], ["O", 0.3097, 0.2996, 0.8541], ["O", 0.4482, 0.0847, 0.8043], ["O", 0.3398, 0.1533, 0.9634], ["O", 0.8598, 0.1618, 0.641], ["Ga", 0.7887, 0.4992, 0.8267], ["Ga", 0.1272, 0.5672, 0.9359], ["O", 0.5989, 0.3642, 0.8315], ["Hf", 0.7984, 0.3763, 0.7666], ["Ga", 0.5036, 0.1776, 0.6605], ["Ga", 0.6735, 0.6722, 0.703], ["O", 0.2188, 0.4409, 0.7442], ["O", 0.3449, 0.8443, 0.6901], ["Ga", 0.456, 0.4039, 0.8294], ["O", 0.4438, 0.4259, 0.7318], ["O", 0.7895, 0.5574, 0.7894], ["Ga", 0.8535, 0.8361, 0.9414], ["O", 0.6584, 0.3603, 0.9615], ["O", 0.141, 0.691, 0.9071], ["Hf", 0.3024, 0.8641, 0.8847], ["O", 0.409, 0.7384, 0.7394], ["O", 0.7335, 0.2167, 0.9189], ["O", 0.5781, 0.2892, 0.7596], ["O", 0.5058, 0.035, 0.6421], ["Ga", 0.115, 0.2477, 0.8441], ["O", 0.6839, 0.2516, 0.8685], ["O", 0.6729, 0.0987, 0.8227], ["O", 0.8763, 0.3601, 0.6869], ["Hf", 0.6808, 0.0242, 0.9343], ["Ga", 0.8043, 0.7041, 0.7691], ["Hf", 0.8047, 0.9926, 0.6674], ["Ga", 0.4867, 0.6626, 0.6536], ["Hf", 0.0458, 0.3353, 0.6697], ["O", 0.0047, 0.508, 0.7547], ["Ga", 0.1925, 0.9881, 0.9474], ["O", 0.2265, 0.11, 0.7601], ["O", 0.0819, 0.0855, 0.8677], ["O", 0.1786, 0.2184, 0.9204], ["Hf", 0.0027, 0.8443, 0.6667], ["Hf", 0.3591, 0.6439, 0.8284], ["O", 0.5649, 0.0148, 0.9649], ["Ga", 0.7786, 0.1907, 0.7078], ["O", 0.3561, 0.7511, 0.8608], ["O", 0.8217, 0.8267, 0.6865], ["O", 0.1848, 0.836, 0.9628], ["O", 0.8654, 0.0414, 0.9125], ["Ga", 0.0418, 0.4781, 0.8254], ["O", 0.7275, 0.7783, 0.7952], ["O", 0.8147, 0.6576, 0.8485], ["O", 0.1748, 0.7526, 0.7395], ["Ga", 0.9782, 0.6317, 0.7298], ["O", 0.8964, 0.8128, 0.9031], ["O", 0.4731, 0.267, 0.9099], ["Hf", 0.5748, 0.3536, 0.718]]}, "definitions": "The barrier for holes is the channel's valence edge less the insulator's, and that for electrons is the insulator's conduction edge less the channel's. By our own rule, the glass's valence edge passes over one filled level for every 20 anions, which in oxides usually puts it 0.2 to 0.7 eV under the highest, and with nitrogen can put it further. Its conduction edge passes over up to as many empty levels that are spread over fewer than ten atoms.", "run_times": ["r²SCAN and HSE06 on the channel's crystal (4 atoms): 11 s on 16 vCPUs (Intel Xeon).", "melt, quench and vibrations of the glass with PET-MAD, 6 runs (108 atoms): 5,828 to 6,264 s each on 4 vCPUs (AMD EPYC).", "r²SCAN relaxation of the glass in the DFT code, 6 runs (108 atoms): 236 to 1,474 s each on 16 vCPUs (AMD EPYC, Intel Xeon).", "levels of the glass in the DFT code, once with HSE06 and twice with dielectric-dependent PBE0, 6 runs (108 atoms): 441 to 980 s each on 16 vCPUs (AMD EPYC, Intel Xeon).", "melt and quench of the insulator on the channel with PET-MAD, 10 runs (293 atoms): 971 to 2,574 s each on 16 vCPUs (AMD EPYC, Intel Xeon).", "r²SCAN relaxation of the stack in the DFT code, 10 runs (383 atoms): 378 to 1,233 s each on 16 vCPUs (AMD EPYC, Intel Xeon)."]}